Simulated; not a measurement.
{"formula": "Mg2ScSbO6", "space_group": "R3", "property": "effective masses", "method": {"name": "r²SCAN without spin–orbit coupling or phonons, as the bare bands' conductivity masses, averaged over each edge's carriers at 300 K", "program": "The DFT code and BoltzTraP2 26.3.1", "known_error": "We have no test on bands as narrow as its holes', whose masses depend strongly on the functional, and whose real carriers often hop as small polarons, while in our tests the electrons' masses of 12 semiconductors were 8% off HSE06's."}, "notes": ["A carrier's mass is the harmonic mean over directions.", "The distance to the next band is the least at one k-point, among the states within 0.1 eV of the edge.", "Coordinates of k are in the reciprocal axes of the conventional cell.", "The remaining notes are on the crystal's structure and ground state.", "The gap in r²SCAN is typically 20 to 30% too narrow, by our tests."], "structure": {"cell": {"a": 5.205, "c": 14.033}, "sites": [["Mg", "3a", 0, 0, 0], ["Mg", "3a", 0, 0, 0.4952], ["Sc", "3a", 0, 0, 0.2098], ["Sb", "3a", 0, 0, 0.7025], ["O", "9b", 0.0339, 0.3464, 0.7706], ["O", "9b", 0.041, 0.6709, 0.275]], "relaxed_in": "r²SCAN", "starting_structure": "a calculated one from the Alexandria database"}, "values": {"electron_mass_mₑ": 0.55, "electron_masses_by_direction_mₑ": {"in the ab plane": 0.52, "along c": 0.62}, "electron_density_of_states_mass_mₑ": 0.53, "effective_density_of_conduction_states_at_300_K_per_cm3": 9.6e+18, "conduction_bottom_at": "Γ", "distance_to_the_next_conduction_band_eV": 1.39, "hole_mass_mₑ": 5.0, "hole_masses_by_direction_mₑ": {"in the ab plane": 5.5, "along c": 4.2}, "hole_density_of_states_mass_mₑ": 14, "effective_density_of_valence_states_at_300_K_per_cm3": 1.4e+21, "valence_top_at": "near k = (0.35, 0.19, 0.35)", "distance_to_the_next_valence_band_eV": 0.01}, "ground_state": {"method": "r²SCAN", "program": "dft", "energy_above_hull_meV_per_atom": 0, "magnetic_order": "none"}, "run_times": {"this_property": ["r²SCAN single point with band energies, 2 runs (10 atoms, 98 k-points): 7 s (bands at 1 k-point) and 11 s (bands at 78 k-points) on 4 vCPUs (AMD EPYC).", "r²SCAN single point with band energies, 4 runs (10 atoms, 98 k-points): from 8 s (bands at 263 k-points) to 13 s (bands at 320 k-points) on 16 vCPUs (AMD EPYC), summing to 42 s.", "BoltzTraP2, band interpolation and Boltzmann transport (10 atoms, 6 bands, 590 irreducible k-points): 13 s on 4 vCPUs (AMD EPYC).", "Together these used 13 vCPU-minutes."]}}